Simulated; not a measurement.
{"material": "amorphous Ga₀.₉Si₀.₁O₁.₅₅ on 4H-SiC", "family": "amorphous insulators on GaN and silicon carbide", "design": {"channel": "4H-SiC", "host": "Ga", "guest": "Si", "share": 0.1, "nitrogen": 0}, "what": "one cell of amorphous Ga₀.₉Si₀.₁O₁.₅₅", "formula": "Ga44O76Si5", "method": "Quenched from the melt with the learned potential PET-MAD, which also gave the vibrations, and relaxed with its cell in r²SCAN (our DFT code). The gap with vibrations is from one snapshot, so its difference from the gap at rest is noisy. A gap is at Γ. It passes over one filled level for every 20 anions, and up to as many empty ones that are spread over fewer than ten atoms. The optical permittivity is from r²SCAN in VASP.", "check_against_measurements": {"summary": "Barriers for holes were compared with 18 photoemission values from three groups, mostly of simple oxides on GaN. A change of insulator within one group's values was 0.63 eV off, against 1.03 eV for predicting no change, but among the metal oxides alone it was hardly better than predicting no change. Barriers for electrons failed the same check (1.6 eV off, no better than no change), and oxynitrides, the interface's own dipole and the other properties are unchecked.", "properties": {"barrier for holes": {"bar": "missed, with an error in a change of 0.63 eV, where 0.5 was allowed and predicting no change gives 1.03", "least_change_taken_as_resolved": "0.65 eV"}}, "failed": {"barrier for electrons": "an error in a change of 1.63 eV, against a bar of 0.50 and 1.60 for predicting no change"}}, "known_limit": "Against 12 measured cases on GaN and SiC, ten of this method's conduction edges were within about 0.8 eV, as often high as low. MgO's was about 3 eV too low, and that of an oxide of Al and Ti 1.5 eV too high. So a change in the barrier for electrons between insulators was no better than predicting none.", "caveats": ["By our own rule, a cell is partly crystallised if its cations' strongest Bragg peak is over half a perfect crystal's. Glassy ones have 0.15 to 0.4 of it, and some lie between.", "The hybrid's gaps of these glasses can miss those of real films by about 2 eV either way. Silica's is 9.9 eV against a measured 8.9 (Afanas'ev and Stesmans, 2000), and MgO's barriers on GaN are 2.3 eV for holes and 0.1 for electrons, against a measured 1.2 and 2.8 (Supardan and colleagues, 2019)."], "quench_ps": 15.0, "partly_crystallised": false, "density_g_cm3": 4.523, "optical_permittivity_zz": 3.156, "gap_ev": {"r2scan": 2.834, "hse06": 4.01, "dielectric_dependent_pbe0": 5.437, "dielectric_dependent_pbe0_with_vibrations": 4.945}, "cations": {"Ga": {"anions_around": 4.341, "median_bond_angstrom": 1.865}, "Si": {"anions_around": 4.0, "median_bond_angstrom": 1.621}}, "largest_force_left_ev_angstrom": 0.033, "structure_from_learned_potential": {"lattice_angstrom": [[11.789, 0.0, 0.0], [0.0, 11.789, 0.0], [0.0, 0.0, 11.789]], "sites_fractional": [["O", 0.3285, 0.5472, 0.2371], ["O", 0.8893, 0.7025, 0.5417], ["O", 0.3634, 0.6528, 0.9961], ["O", 0.5833, 0.8159, 0.0364], ["Ga", 0.437, 0.2762, 0.5417], ["O", 0.0189, 0.7821, 0.7481], ["Ga", 0.0739, 0.1406, 0.8028], ["O", 0.6252, 0.7458, 0.784], ["Ga", 0.0754, 0.7445, 0.8898], ["O", 0.4417, 0.7506, 0.2339], ["O", 0.5312, 0.1766, 0.6746], ["O", 0.2642, 0.0874, 0.9888], ["Ga", 0.6694, 0.4035, 0.623], ["O", 0.3312, 0.1221, 0.2608], ["Ga", 0.8255, 0.195, 0.768], ["O", 0.3799, 0.3567, 0.6588], ["Ga", 0.7693, 0.3098, 0.9836], ["Ga", 0.5777, 0.1571, 0.2161], ["Ga", 0.9455, 0.8289, 0.464], ["Ga", 0.3756, 0.5105, 0.3897], ["Ga", 0.502, 0.9208, 0.9484], ["Si", 0.0172, 0.4317, 0.3767], ["Ga", 0.8301, 0.586, 0.4564], ["Ga", 0.6033, 0.0575, 0.6086], ["O", 0.1329, 0.2039, 0.4103], ["Ga", 0.321, 0.3, 0.7932], ["Ga", 0.9001, 0.9574, 0.9612], ["O", 0.9747, 0.6255, 0.9418], ["Ga", 0.5163, 0.7721, 0.6633], ["O", 0.7859, 0.8591, 0.9023], ["O", 0.7118, 0.5279, 0.539], ["Ga", 0.3915, 0.5229, 0.669], ["O", 0.6329, 0.3886, 0.0201], ["O", 0.9394, 0.0837, 0.8746], ["O", 0.6761, 0.8656, 0.2577], ["O", 0.9019, 0.1617, 0.4841], ["Ga", 0.3239, 0.7354, 0.8606], ["Ga", 0.2192, 0.7018, 0.5368], ["O", 0.5293, 0.0157, 0.2616], ["O", 0.1842, 0.2433, 0.8099], ["O", 0.2355, 0.8164, 0.6365], ["O", 0.0913, 0.7423, 0.4502], ["Ga", 0.7849, 0.7564, 0.2679], ["Ga", 0.109, 0.8926, 0.6718], ["O", 0.8109, 0.7199, 0.1178], ["O", 0.0023, 0.4014, 0.5085], ["O", 0.7242, 0.6541, 0.3629], ["O", 0.5421, 0.4973, 0.3494], ["O", 0.5371, 0.2822, 0.2904], ["O", 0.9943, 0.8374, 0.0059], ["O", 0.4122, 0.6722, 0.7372], ["Ga", 0.2758, 0.2236, 0.3704], ["Ga", 0.5327, 0.8707, 0.1818], ["O", 0.7534, 0.085, 0.6678], ["O", 0.3728, 0.1466, 0.4802], ["O", 0.9341, 0.8018, 0.3067], ["O", 0.7348, 0.3723, 0.3485], ["O", 0.1906, 0.6348, 0.8498], ["O", 0.4964, 0.1817, 0.0845], ["Si", 0.8343, 0.1153, 0.1691], ["O", 0.4499, 0.2572, 0.8786], ["Ga", 0.9292, 0.2882, 0.5777], ["Ga", 0.433, 0.6022, 0.1308], ["Si", 0.3386, 0.7859, 0.3251], ["O", 0.5864, 0.0469, 0.4577], ["Ga", 0.9959, 0.1751, 0.3578], ["O", 0.4561, 0.5393, 0.5295], ["O", 0.5667, 0.9235, 0.6766], ["Ga", 0.176, 0.5236, 0.1921], ["O", 0.8239, 0.6066, 0.7604], ["O", 0.921, 0.5273, 0.3462], ["O", 0.9498, 0.0959, 0.2366], ["O", 0.9672, 0.3274, 0.2937], ["O", 0.5902, 0.4779, 0.7365], ["O", 0.0661, 0.6475, 0.181], ["O", 0.6973, 0.5987, 0.9533], ["Si", 0.6749, 0.5164, 0.0662], ["O", 0.204, 0.8259, 0.9251], ["Ga", 0.6917, 0.983, 0.3608], ["Ga", 0.7177, 0.7554, 0.9954], ["Ga", 0.5649, 0.1616, 0.8271], ["Ga", 0.9254, 0.5088, 0.8464], ["O", 0.4049, 0.4478, 0.046], ["O", 0.5862, 0.5837, 0.1407], ["O", 0.2971, 0.4575, 0.8178], ["Ga", 0.9598, 0.6971, 0.0787], ["Ga", 0.2814, 0.5163, 0.9651], ["O", 0.1527, 0.0055, 0.7737], ["Ga", 0.5915, 0.6104, 0.4627], ["O", 0.813, 0.8796, 0.6781], ["O", 0.8152, 0.2501, 0.1236], ["Ga", 0.8767, 0.7394, 0.6941], ["O", 0.3487, 0.356, 0.4184], ["O", 0.1637, 0.4723, 0.0513], ["O", 0.3191, 0.6781, 0.4144], ["Ga", 0.6924, 0.9, 0.7757], ["Ga", 0.8326, 0.383, 0.2328], ["O", 0.87, 0.3736, 0.8927], ["Ga", 0.67, 0.5967, 0.7926], ["O", 0.9684, 0.1948, 0.698], ["O", 0.5835, 0.3308, 0.5046], ["Ga", 0.8653, 0.0215, 0.5736], ["O", 0.6017, 0.0148, 0.8755], ["O", 0.0246, 0.4715, 0.7379], ["Si", 0.6009, 0.3727, 0.3688], ["O", 0.3774, 0.8931, 0.3993], ["Ga", 0.4301, 0.0349, 0.3857], ["O", 0.7944, 0.3194, 0.6573], ["O", 0.7087, 0.2154, 0.8718], ["O", 0.39, 0.8866, 0.848], ["Ga", 0.1627, 0.5242, 0.7414], ["O", 0.5687, 0.7473, 0.5236], ["O", 0.1401, 0.4692, 0.3332], ["Ga", 0.253, 0.9683, 0.8942], ["Ga", 0.0888, 0.7518, 0.2946], ["O", 0.4281, 0.9492, 0.0833], ["O", 0.2377, 0.5619, 0.6106], ["O", 0.8146, 0.9396, 0.4474], ["Ga", 0.4834, 0.3239, 0.018], ["O", 0.0058, 0.9423, 0.562], ["O", 0.7969, 0.4822, 0.1202], ["O", 0.8153, 0.0248, 0.0719], ["O", 0.2238, 0.8114, 0.2547], ["O", 0.7256, 0.1104, 0.2592], ["Ga", 0.3564, 0.0858, 0.1108]]}, "structure_after_r2scan": {"lattice_angstrom": [[11.821, -0.074, -0.24], [-0.074, 11.513, 0.152], [-0.24, 0.152, 11.94]], "sites_fractional": [["O", 0.3282, 0.5441, 0.2344], ["O", 0.8967, 0.705, 0.5452], ["O", 0.3696, 0.6479, 0.9912], ["O", 0.5806, 0.8149, 0.0375], ["Ga", 0.438, 0.2763, 0.5435], ["O", 0.0213, 0.7831, 0.7512], ["Ga", 0.0729, 0.1401, 0.8083], ["O", 0.6265, 0.7445, 0.7788], ["Ga", 0.0779, 0.7435, 0.8934], ["O", 0.4399, 0.7485, 0.2368], ["O", 0.5336, 0.1824, 0.6686], ["O", 0.258, 0.0894, 0.9921], ["Ga", 0.671, 0.4038, 0.6236], ["O", 0.3329, 0.1232, 0.2594], ["Ga", 0.8292, 0.1983, 0.7702], ["O", 0.3747, 0.3544, 0.6557], ["Ga", 0.7697, 0.3075, 0.981], ["Ga", 0.5763, 0.1575, 0.2192], ["Ga", 0.9496, 0.8334, 0.4618], ["Ga", 0.3739, 0.5122, 0.3899], ["Ga", 0.5006, 0.9241, 0.949], ["Si", 0.02, 0.4368, 0.381], ["Ga", 0.8299, 0.5893, 0.4608], ["Ga", 0.6052, 0.0632, 0.6038], ["O", 0.1373, 0.1875, 0.4063], ["Ga", 0.3195, 0.2984, 0.7895], ["Ga", 0.8992, 0.9599, 0.9659], ["O", 0.9792, 0.6212, 0.9442], ["Ga", 0.5156, 0.773, 0.659], ["O", 0.7835, 0.863, 0.9033], ["O", 0.7119, 0.5345, 0.543], ["Ga", 0.3884, 0.5236, 0.6651], ["O", 0.6339, 0.3855, 0.0152], ["O", 0.9389, 0.0904, 0.8816], ["O", 0.6767, 0.8661, 0.254], ["O", 0.9001, 0.1644, 0.4866], ["Ga", 0.3253, 0.7347, 0.8575], ["Ga", 0.2216, 0.7073, 0.5338], ["O", 0.5258, 0.0117, 0.2634], ["O", 0.1806, 0.2492, 0.8111], ["O", 0.2362, 0.8181, 0.6379], ["O", 0.0945, 0.7513, 0.4463], ["Ga", 0.7869, 0.7569, 0.264], ["Ga", 0.1117, 0.894, 0.6732], ["O", 0.8113, 0.7229, 0.1164], ["O", 0.0203, 0.3938, 0.5099], ["O", 0.7243, 0.6599, 0.3653], ["O", 0.539, 0.5039, 0.3516], ["O", 0.5383, 0.285, 0.2891], ["O", 0.9961, 0.8383, 0.0048], ["O", 0.4117, 0.6734, 0.7342], ["Ga", 0.2767, 0.2193, 0.3691], ["Ga", 0.5307, 0.8681, 0.1807], ["O", 0.7535, 0.088, 0.6679], ["O", 0.3773, 0.1421, 0.4793], ["O", 0.9341, 0.8079, 0.3055], ["O", 0.7339, 0.382, 0.349], ["O", 0.1909, 0.6329, 0.8463], ["O", 0.4962, 0.1789, 0.0857], ["Si", 0.8322, 0.1111, 0.1728], ["O", 0.4506, 0.2523, 0.874], ["Ga", 0.9321, 0.2906, 0.5804], ["Ga", 0.4324, 0.5908, 0.1289], ["Si", 0.3359, 0.7827, 0.32], ["O", 0.5896, 0.047, 0.4552], ["Ga", 0.9936, 0.1748, 0.3652], ["O", 0.4573, 0.5391, 0.5311], ["O", 0.5636, 0.9282, 0.675], ["Ga", 0.174, 0.5238, 0.1896], ["O", 0.8256, 0.6062, 0.7635], ["O", 0.9275, 0.5388, 0.3607], ["O", 0.9467, 0.0937, 0.2451], ["O", 0.9621, 0.3314, 0.3011], ["O", 0.5959, 0.4708, 0.7374], ["O", 0.0592, 0.6437, 0.183], ["O", 0.6946, 0.6003, 0.9531], ["Si", 0.6745, 0.5149, 0.0646], ["O", 0.2085, 0.8205, 0.9337], ["Ga", 0.6899, 0.9784, 0.3624], ["Ga", 0.7132, 0.7592, 0.9958], ["Ga", 0.5658, 0.1634, 0.8203], ["Ga", 0.9305, 0.5059, 0.8456], ["O", 0.3991, 0.4362, 0.0483], ["O", 0.5859, 0.5762, 0.1382], ["O", 0.2997, 0.4571, 0.816], ["Ga", 0.9567, 0.695, 0.0752], ["Ga", 0.2783, 0.5124, 0.962], ["O", 0.1505, 0.0047, 0.7795], ["Ga", 0.5913, 0.6165, 0.4629], ["O", 0.8121, 0.8817, 0.6803], ["O", 0.8132, 0.2492, 0.1245], ["Ga", 0.8794, 0.7404, 0.6933], ["O", 0.3488, 0.3548, 0.418], ["O", 0.1628, 0.474, 0.0501], ["O", 0.3135, 0.6732, 0.4118], ["Ga", 0.6922, 0.902, 0.7735], ["Ga", 0.8266, 0.3771, 0.2337], ["O", 0.8755, 0.368, 0.8955], ["Ga", 0.6732, 0.5941, 0.7931], ["O", 0.9684, 0.1896, 0.6984], ["O", 0.5852, 0.3316, 0.5031], ["Ga", 0.8638, 0.0206, 0.578], ["O", 0.6005, 0.0149, 0.8732], ["O", 0.023, 0.4703, 0.7367], ["Si", 0.6005, 0.3771, 0.3694], ["O", 0.3698, 0.8902, 0.3976], ["Ga", 0.4309, 0.0325, 0.3847], ["O", 0.8012, 0.325, 0.6574], ["O", 0.71, 0.2166, 0.8667], ["O", 0.386, 0.8915, 0.8474], ["Ga", 0.1625, 0.5233, 0.7372], ["O", 0.5643, 0.7546, 0.5205], ["O", 0.1404, 0.4699, 0.3309], ["Ga", 0.2528, 0.9677, 0.901], ["Ga", 0.0847, 0.7525, 0.2923], ["O", 0.427, 0.9496, 0.0798], ["O", 0.2347, 0.5623, 0.6085], ["O", 0.8152, 0.9386, 0.4497], ["Ga", 0.4841, 0.3202, 0.0115], ["O", 0.0061, 0.9455, 0.5646], ["O", 0.7972, 0.4834, 0.1219], ["O", 0.8159, 0.0213, 0.0754], ["O", 0.2203, 0.8065, 0.2468], ["O", 0.7245, 0.1081, 0.2583], ["Ga", 0.3546, 0.0862, 0.1126]]}, "run_times": ["r²SCAN and HSE06 on the channel's crystal in our DFT code (8 atoms): 8 s on 16 vCPUs (Intel Xeon).", "melt, quench and vibrations of the glass with PET-MAD, 6 runs (125 atoms): 2,671 to 3,158 s each on 4 vCPUs (AMD EPYC).", "r²SCAN relaxation of the glass in our DFT code, 6 runs (125 atoms): 157 to 601 s each on 16 vCPUs (AMD EPYC, Intel Xeon).", "levels of the glass in our DFT code, once with HSE06 and twice with dielectric-dependent PBE0, 6 runs (125 atoms): 372 to 672 s each on 16 vCPUs (AMD EPYC).", "melt and quench of the insulator on the channel with PET-MAD, 10 runs (292 atoms): 791 to 5,777 s each on 16 vCPUs (AMD EPYC, Intel Xeon).", "r²SCAN relaxation of the stack in our DFT code, 10 runs (388 atoms): 163 to 509 s each on 16 vCPUs (AMD EPYC, Intel Xeon)."]}